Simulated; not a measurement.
{"formula": "Tb3WO6(BO3)", "space_group": "P6_3", "property": "point defect", "of": {"defect": "Mg on Tb's site"}, "method": {"name": "r²SCAN supercell at one k-point, searched from several starting structures in PBEsol, corrected for its size, and set against HSE06's band edges", "program": "VASP 6.6.1, with our DFT code for the band edges and the permittivity, and pydefect 0.10.1 for the correction", "known_error": "Twenty-four acceptors' levels were 0.26 eV from measured ones on average, and mostly too deep, and localised holes were up to 0.8 eV too deep; formation energies were 0.5 eV off for Schottky and Frenkel pairs, nearly all in halides, and a like calculation of neutral oxygen vacancies was 0.8 eV off."}, "notes": ["Charges from +3 to −1 were calculated, in a supercell of 84 atoms whose images lie 10.0 Å apart. There, at one mean-value k-point, away from Γ, VASP relaxed 15 defect structures with PBEsol, and then, with r²SCAN, the best at each charge that the defect held. A relaxation stops, often at its first step in the second functional, once it is predicted to gain under 4 meV more in the first or 8 meV in the second, and that gain is counted. One that runs out of steps may have up to 50 meV left. The size correction (after Kumagai and Oba) uses a static permittivity of 14.2 to 15.8 by axis.", "A real Tb ion may take a hole itself, and turn tetravalent, so a state or level that has holes on other atoms may not be real.", "The remaining notes are on the crystal's structure and ground state.", "Tb is calculated as trivalent, with its 4f electrons held in the core, so their moment and levels are left out. Its PAW file is pslibrary's, regenerated with an added f projector that was set by agreement with VASP.", "Tb's filled 4f level can really lie above the anions' bands, and narrow the gap greatly.", "The gap in r²SCAN is usually too narrow, unless a real 4f level lies inside it.", "The ground state's values with spin–orbit coupling are our DFT code's without it, plus the changes that VASP finds in r²SCAN, since our DFT code can't add it with our PAW files that hold 4f electrons in the core."], "caution": "Some of these results are doubtful; see the notes after them.", "structure": {"cell": {"a": 8.478, "c": 5.363}, "sites": [["Tb", "6c", 0.0833, 0.358, 0], ["W", "2b", "1/3", "2/3", 0.458], ["B", "2a", 0, 0, 0.3368], ["O", "6c", 0.0523, 0.181, 0.3462], ["O", "6c", 0.1337, 0.619, 0.2245], ["O", "6c", 0.1977, 0.7315, 0.6653]], "relaxed_in": "r²SCAN", "starting_structure": "a calculated one from the Materials Project"}, "values": {"host_band_gap_eV": 4.86, "stable_charges": [1, 0, -1], "further_charges_may_be_stable": true, "transition_levels": [{"charges": "+1/0", "above_valence_band_eV": 1.04, "below_conduction_band_eV": 3.82}, {"charges": "0/-1", "above_valence_band_eV": 1.22, "below_conduction_band_eV": 3.64, "kind": "hole localised at the defect"}], "formation_energy_with_fermi_level_at_valence_band_top_eV": {"+1": 1.39, "0": 2.43, "-1": 3.65}, "formation_energy_with_fermi_level_in_mid_gap_eV": 1.22, "growth_for_these_energies": {"favours_the_defect": "most", "chemical_potentials_from_elements_at_0_K_eV": {"Mg": -4.85, "Tb": -8.37}, "in_equilibrium_with": ["O₂ gas at 1000 K and 1 bar", "solid TbBO₃ (structure by analogy)", "solid Tb₂WO₆ from the Materials Project", "solid Mg₃(BO₃)₂ from the Materials Project", "solid MgWO₄ from the Materials Project"]}, "unpaired_electrons_outside_4f_shells": {"+1": 0, "0": 1, "-1": 0}, "capture_of_a_carrier": {"charge_before": 0, "captures": "electron", "zero_phonon_line_eV": 3.64, "relaxation_energy_eV": 1.29, "mean_phonon_energy_meV": 76, "huang_rhys_factor": null, "classical_barrier_to_nonradiative_capture_eV": 1.07, "emission_peak_if_radiative_eV": 2.35, "emission_width_at_300_K_eV": 0.78}}, "ground_state": {"method": "r²SCAN", "program": "our DFT code", "energy_above_hull_meV_per_atom": 3, "magnetic_order_without_4f_moments": "none"}, "notes_on_the_results": {"notes": ["Aligned by the mean electrostatic potential, HSE06's valence-band top lies 0.74 eV below r²SCAN's, and its conduction-band bottom 0.40 eV above r²SCAN's, whose gap is 3.72 eV with the supercell's settings. These values leave out spin–orbit coupling, which narrows the ground state's gap by 0.06 eV. The 4f electrons of Tb are held in the core, so any band edge, level or trapping that they would bring is left out. Unless it is said below, a deep level stays put while those edges move, so its depth changes by that edge's shift.", "At the level (0/−1) the hole is localised on a single O (one with 1 B, 1 Mg and 2 Tb neighbours). Its energy is taken from the orbital that it empties, in the distorted cell with that orbital filled, since r²SCAN would spread it out, and moves with the valence-band top from r²SCAN to HSE06.", "At a charge of −1, it has 6 O at 2.03 to 2.37 Å, where Tb had 8 O at 2.26 to 2.60 Å (of which 2 O are now 2.91 to 3.09 Å away), and lies 0.3 Å off the site. At a charge of +1, it has 6 O at 1.97 to 2.36 Å, where Tb had 8 O at 2.26 to 2.60 Å (of which 2 O are now 2.80 to 3.12 Å away), and lies 0.4 Å off the site, and one O atom has moved 1.3 Å off its site, and two O have formed a bond of 1.48 Å. At a charge of 0 the defect has the localised hole. 62% of its orbital is on one O, with 18% on another O nearby. The first O's bond to B, of 1.36 Å, lengthens by 0.02 Å, its bond to Mg, of 2.23 Å, hardly changes, and its 2 bonds to Tb, of 2.42 to 2.67 Å, lengthen by between 0.14 and 0.42 Å. The O moves 0.27 Å relative to those neighbours.", "The competing phases have Tb only as trivalent, so a real phase with another valence could raise the defect's least cost. These energies put the crystal 3 meV per atom above its competing phases of other formulas, which is within the functional's error, so it is taken as level with them, which narrows the chemical potentials' range or fixes them.", "At a charge of 0 the defect can capture an electron from the conduction-band bottom, which frees 3.64 eV. The atoms then move, by 4.8 amu^½ Å in mass-weighted distance, and give 1.29 eV to phonons, so the emission peaks at 2.35 eV. Of that relaxation, 0.35 eV is the correction for the cell's size, mostly for the ions' polarisation beyond it. The motion and its forces are only those within the cell. By the forces that set off that motion, the phonons' mean energy is 76 meV, and so the Huang–Rhys factor is 17. That makes the band 0.74 eV wide at half its height in the cold, and 0.78 eV at 300 K. The two states' parabolas cross 1.1 eV up, which is the classical barrier to capture without light. Any error in HSE06's gap passes into these energies. Stiff modes rule the phonons' mean energy, and far softer ones the atoms' motion, so that Huang–Rhys factor can't be trusted. The electron is taken from its band's edge, though by this method it first traps itself in this crystal, by 0.55 eV, which would lower the zero-phonon line by as much. In our tests in GaN, this method's emission peaks were 0.15 to 0.9 eV too low.", "These further numbers aren't settled. A state at a charge of +2 isn't counted, since this method can't put a further, loosely held hole on the same footing as the trapped first one. If it is counted, then by r²SCAN's own states, at +2, +1, 0 and −1, without the trapped one, (+2/+1) lies 0.69 eV above the valence-band top.", "By this method a hole also traps itself in the perfect crystal, by 0.75 eV, so no more than the rest of its depth binds it to the defect.", "O₂ is taken as no richer than at 1000 K and 1 bar, and all else is at 0 K. With the Fermi level less than 1.21 eV below the conduction-band bottom its energy is below zero, so it would form until it had pushed the Fermi level back.", "The charge 0 is stable by only 0.09 eV, which is within this method's error, so it may not be stable at all. This Mg has no valence electron left to give once the defect's charge is −1, so at +1 the further holes are on the host's atoms. Only the nearest neighbours are listed, so longer bonds may be left out. In such a compound of W, HSE06's gap may be too wide as well as too narrow, and the levels' depths err with it. The edges' error also passes into the formation energies of charged states, and of those with a shallow or localised carrier."]}, "run_times": {"this_property": ["Our DFT code, r²SCAN single point (28 atoms, 45 k-points): 21 s on 4 vCPUs (AMD EPYC).", "Our DFT code, HSE06 single point with band energies (28 atoms, 36 k-points, bands at 2 k-points): 3.3 min on 16 vCPUs (Intel Xeon).", "Our DFT code, r²SCAN single point with band energies (28 atoms, 96 k-points, bands at 4 k-points): 22 s on 4 vCPUs (Intel Xeon).", "Our DFT code, r²SCAN DFPT Γ-point phonons, permittivity and Born charges with their ground state (28 atoms, 45 k-points): 39 min on 4 vCPUs (AMD EPYC 9R45).", "pydefect, finite-size charge corrections, 25 runs: 2 to 4 s each on 4 vCPUs, summing to 70 s.", "Its runs, timed or not, include those on the perfect crystal, and any on an element, but not those behind its hull of competing phases."]}}